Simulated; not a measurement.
{"formula": "Ca2AuN", "space_group": "R-3m", "property": "relaxed structure and formation energy", "method": {"name": "r²SCAN", "program": "our DFT code", "known_error": "On compounds other than oxides and halides in our tests, it missed measured formation enthalpies by 0.06 eV per atom and volumes by 1.6% on average. Its competing phases and elements may have used any of our builds. Put on one zero, their energies agreed within 0.13 meV per atom in nine of ten, but about one magnetic run in fifty ended in another state."}, "notes": ["A learned potential took the relaxation's first steps, and DFT finished it. No distortion of lower symmetry was looked for, except any that an order of spins or orbitals brings, so the crystal may be unstable against one.", "The values with spin–orbit coupling rest on a further run, with no atom moved. All the others leave it out. In our tests on six compounds, our DFT code and VASP differed by 0.01 eV per atom on average in the coupling's effect on the formation energy.", "The hull is built from a list of measured and predicted phases of these elements, in the same method. Most of those were relaxed by a learned potential and then loosely by DFT, which in a few left the potential's cell as it was.", "In our tests the cohesive energies of 22 transition metals missed by 0.4 eV per atom on average, and a compound carries its elements' errors in proportion.", "The formation energy is relative to fcc Ca, fcc Au and N₂ molecules.", "With spin–orbit coupling a gap in r²SCAN is usually too narrow, so it needn't be nearer the real one than the gap without."], "structure": {"cell": {"a": 3.632, "c": 21.17}, "sites": [["Ca", "6c", 0, 0, 0.225], ["Au", "3a", 0, 0, 0], ["N", "3b", 0, 0, 0.5]], "relaxed_in": "r²SCAN", "before_relaxation": {"source": "a calculated one from the Alexandria database", "space_group": "R-3m", "cell": {"a": 3.651, "c": 21.526}, "sites": [["Ca", "6c", 0, 0, 0.2248], ["Au", "3a", 0, 0, 0], ["N", "3b", 0, 0, 0.5]]}}, "values": {"formation_energy_eV_per_atom": -0.902, "energy_above_hull_meV_per_atom": 18, "cohesive_energy_eV_per_atom": 4.0, "band_gap_eV": 0.94, "gap_is_direct": true, "least_direct_gap_eV": 0.94, "density_g_per_cm3": 6.0, "volume_Å3_per_atom": 20.15, "magnetic_order": "none", "formation_energy_with_spin_orbit_eV_per_atom": -0.877, "band_gap_with_spin_orbit_eV": 0.82, "least_direct_gap_with_spin_orbit_eV": 0.82, "dimensions_of_bonding": 3, "is_polar": false, "nearest_neighbours_Å": {"Ca–N": 2.43, "Ca–Au": 3.11}, "neighbours": {"Ca": "3 N at 2.43 Å and 3 Au at 3.11 Å", "Au": "6 Ca at 3.11 Å", "N": "6 Ca at 2.43 Å [NCa₆ octahedron, angles 83 to 97°]"}, "shortest_distances_of_other_pairs_Å": {"Ca–Ca": 3.24, "Au–Au": 3.63}, "lowest_mixture_of_other_formulas": [{"formula": "Ca3N2", "space_group": "Ia-3", "share_of_atoms": 0.5, "formation_energy_eV_per_atom": -0.953, "structure_is_from": "the Materials Project"}, {"formula": "Ca3Au5", "space_group": "P-62m", "share_of_atoms": 0.4, "formation_energy_eV_per_atom": -0.8, "structure_is_from": "Alexandria"}, {"formula": "CaN", "space_group": "C2/m", "share_of_atoms": 0.1, "formation_energy_eV_per_atom": -0.856, "structure_is_by_analogy": true}], "energy_above_that_mixture_meV_per_atom": -20}, "measured": ["Measured on Ca2AuN (Cmcm): volume 19.89 Å³/atom (diffraction)."], "notes_on_the_results": {"notes": ["Through its 3 N, Ca shares edges with 3 Ca, and corners with 9 Ca (Ca–N–Ca 97 to 180°). That count leaves out Au.", "The crystal lies 18 meV per atom above another structure of this formula, a measured one (COD 1510065) in space group Cmcm. That structure has a formation energy of −0.920 eV per atom and 19.7 Å³ per atom, and is listed with 8 atoms in its primitive cell. On its own mesh of k-points, that structure's gap is zero in r²SCAN.", "No moments survive from a start with parallel spins.", "The band gap is direct, at the zone-boundary point k = (0.5, 0, 0.5). Here k is in the reciprocal axes of the conventional cell.", "At its size, the gap in r²SCAN is typically 20 to 40% too narrow, by our tests, and can be under half the real one."]}, "run_times": {"relaxation_and_ground_state": ["The learned potential PET-MAD, first guess at the structure, which DFT may not use (4 atoms): 13 s on 4 vCPUs (AMD EPYC).", "Our DFT code, r²SCAN single point, 4 runs (4 atoms): from 5 s (196 k-points) to 8 s (196 k-points, spin-polarised) on 4 vCPUs (AMD EPYC), summing to 25 s.", "Our DFT code, r²SCAN relaxation (4 atoms, 256 k-points, 5 steps): 7 s on 4 vCPUs (AMD EPYC).", "Our DFT code, r²SCAN single point with band energies, 3 runs (4 atoms, 338 k-points): from 6 s (bands at 15 k-points) to 10 s (bands at 158 k-points) on 4 vCPUs (AMD EPYC), summing to 23 s.", "Our DFT code, r²SCAN+SOC single point with band energies (4 atoms, 196 k-points, bands at 9 k-points): 9 s on 4 vCPUs (AMD EPYC).", "Our DFT code, r²SCAN+SOC single point with band energies (4 atoms, 196 k-points, with a search for the band edges over many further k-points): 6 s on 16 vCPUs (AMD EPYC).", "Together these used 6.7 vCPU-minutes."]}}